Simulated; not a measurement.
{"formula": "CaRuO4", "space_group": "Pbcn", "property": "band gap and magnetic moments under pressure", "method": {"name": "r²SCAN, from cells of slightly less and more volume with the shape and atoms relaxed, at 0 K", "program": "dft", "known_error": "In our tests of r²SCAN on nine mostly stiff crystals without moments, the gap's dE/d ln V was on average 1.0 eV from the measured one and its dE/dP 7 meV per GPa, though a soft crystal's error per GPa can be many times that, and those tests say nothing of a magnet's slopes."}, "notes": ["The remaining notes are on the crystal's structure and ground state.", "r²SCAN can choose the wrong magnetic order, or give one to a crystal that really has none."], "caution": "Some of these results are doubtful; see the notes after them.", "structure": {"cell": {"a": 5.239, "b": 12.071, "c": 4.989}, "sites": [["Ca", "4c", 0, 0.1454, 0.25], ["Ru", "4c", 0, 0.4151, 0.25], ["O", "8d", 0.2172, 0.4659, 0.514], ["O", "8d", 0.1938, 0.3124, 0.0898]], "relaxed_in": "r²SCAN", "starting_structure": "a calculated one from the Open Quantum Materials Database"}, "values": {"gap_slope_with_pressure_meV_per_GPa": null, "gap_slope_with_log_volume_eV": null, "least_direct_gap_slope_with_log_volume_eV": null, "log_moment_slope_with_log_volume": -0.41, "hydrostatic_bulk_modulus_GPa": 78.8}, "ground_state": {"method": "r²SCAN", "program": "dft", "energy_above_hull_meV_per_atom": 3, "band_gap_eV": 0.85, "magnetic_order": "antiferromagnetic"}, "notes_on_the_results": {"notes": ["With 2% less and more volume (steps of 0.02 in ln V), and the shape and atoms relaxed, in the same magnetic order, the pressure changes by +1.48 and −1.67 GPa, which is a bulk modulus of 78.8 GPa. Each 1% of volume changes a by 0.46%, b by 0.77% and c by −0.23%.", "The r²SCAN gap changes by +108 meV when squeezed and by −83 meV when stretched. Those make no single slope. The squeezed side alone gives a dE/d ln V of −5.39 eV and the stretched side −4.17, and neither counts as a result.", "The least direct gap changes by +99 meV when squeezed and by −86 meV when stretched. Those make no single slope. The squeezed side alone gives a dE/d ln V of −4.94 eV and the stretched side −4.30, and neither counts as a result.", "The integral of the spin density's size, which is 0.33 μB per atom, changes by +0.85% when squeezed and by −0.80% when stretched, so d ln m/d ln V is −0.41.", "The remaining notes are on the crystal's structure and ground state.", "Without a U, the gap in r²SCAN of a compound with moments on an open d shell can be several times too narrow.", "The ground state leaves out spin–orbit coupling, which is strong on Ru, and can change or remove the moments, and with them the order and any gap."]}, "run_times": {"this_property": ["r²SCAN relaxation in a fixed cell, 8 runs (24 atoms, 150 k-points, spin-polarised): from 49 s (3 steps) to 90 s (6 steps) on 16 vCPUs (AMD EPYC), summing to 9.9 min.", "r²SCAN single point with band energies, 3 runs (24 atoms, 150 k-points, spin-polarised): from 34 s (bands at 36 k-points) to 40 s (bands at 37 k-points) on 16 vCPUs (AMD EPYC), summing to 1.8 min.", "Together these used 3.1 vCPU-hours."]}}